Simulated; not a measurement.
{"formula": "Pr6Fe13As", "space_group": "I4/mcm", "property": "magnetic ground state among collinear orders", "method": {"name": "r²SCAN", "program": "our DFT code", "known_error": "On metals of V to Ni other than oxides and halides in our tests, it told rightly whether a magnet has a net moment or is an antiferromagnet in 82 of 96, made strong magnets' net moments 14% too large on average, and gave moments to 13 of 22 that have no magnetic order. Its competing phases and elements may have used any of our builds. Put on one zero, their energies agreed within 0.13 meV per atom in nine of ten, but about one magnetic run in fifty ended in another state."}, "notes": ["The moments are spins alone, and a site's is that within a sphere whose radius is about 0.4 of its atom's shortest bond.", "A label such as Pr1 counts that element's sites, in the structure's order.", "Pr is calculated as trivalent, with its 4f electrons held in the core, so their moment and levels are left out. Its PAW file is pslibrary's, regenerated with an added f projector that was set by agreement with VASP.", "r²SCAN puts the magnetic metals Cr, Fe and Co too low in energy beside many of their compounds, so one that has been made can seem unstable, most of all where that element is among its competing phases.", "Plain r²SCAN's moments in the antiferromagnetic metals that we tested were about right where the measured ones are large, but 1 to 2 μB too high where those are about 2 μB or less. Plain r²SCAN also gives moments, small or large, to many metals that have no magnetic order."], "caution": "Some of these results are doubtful; see the notes after them.", "structure": {"cell": {"a": 8.128, "c": 23.109}, "sites": [["Pr", "8f", 0, 0, 0.1095], ["Pr", "16l", 0.1644, 0.6644, 0.1906], ["Fe", "4d", 0, 0.5, 0], ["Fe", "16k", 0.0671, 0.2087, 0], ["Fe", "16l", 0.1125, 0.6125, 0.4052], ["Fe", "16l", 0.178, 0.678, 0.0592], ["As", "4a", 0, 0, 0.25]], "relaxed_in": "r²SCAN", "starting_structure": "a calculated one from the Materials Project"}, "values": {"magnetic_order_without_4f_moments": "antiferromagnetic", "kind_of_order_is_decided_in_this_method": true, "net_moment_without_4f_moments_μB_per_formula_unit": 0.0, "site_moments_without_4f_moments_μB": {"Pr1": [0.37, -0.37], "Pr2": [0.27, -0.27], "Fe1": [2.54, -2.54], "Fe2": [2.78, -2.78], "Fe3": [2.92, -2.92], "Fe4": [2.76, -2.76]}, "list_of_orders": [{"order": "the ground state's order (spins opposed in none of the Fe1–Fe2 pairs at 2.43 Å, none of the Fe1–Fe4 pairs at 2.45 Å, none of the Fe3–Fe4 pairs at 2.53 Å and all of the Fe3–Fe3 pairs at 7.51 Å)", "energy_meV_per_magnetic_atom": -5.2}, {"order": "parallel spins", "energy_meV_per_magnetic_atom": 0}, {"order": "spins opposed in none of the Fe1–Fe2 pairs at 2.43 Å, none of the Fe1–Fe4 pairs at 2.45 Å, all of the Fe3–Fe4 pairs at 2.53 Å and all of the Fe3–Fe3 pairs at 7.51 Å", "energy_meV_per_magnetic_atom": 223}, {"order": "spins opposed in all of the Fe1–Fe2 pairs at 2.43 Å, none of the Fe1–Fe4 pairs at 2.45 Å, all of the Fe3–Fe4 pairs at 2.53 Å and none of the Fe3–Fe3 pairs at 7.51 Å", "energy_meV_per_magnetic_atom": 249}]}, "ground_state": {"method": "r²SCAN", "program": "our DFT code", "energy_above_hull_meV_per_atom": 42}, "notes_on_the_results": {"notes": ["By their coarse meshes of k-points, the list's energies can be several meV off.", "Spins are parallel out to 7.37 Å, and opposed in all of the Fe3–Fe3 pairs at 7.40 Å and in none of the Fe3–Fe4 pairs at 7.41 Å.", "This is the lowest state found from 31 collinear starts. The list's distances and energies, per Fe, are from rougher runs with fewer k-points, on the structure relaxed from parallel spins. With the two compared states relaxed and with the full k-points, this state lies 5.8 meV per Fe below parallel spins. The list leaves out further states, from +226 up."]}}